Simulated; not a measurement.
{"formula": "KB5O6(OH)4·2H2O", "space_group": "Aea2", "property": "spin–orbit splittings at the band edges", "method": {"name": "r²SCAN with spin–orbit coupling", "program": "dft", "known_error": "In our tests on 11 semiconductors with no atom heavier than tellurium, r²SCAN's split-off energies were typically 5% under the measured ones (in Carrier and Wei, arXiv:cond-mat/0403409), while its gaps are usually too narrow, and its spin splittings have had only one test against measurement (Sakano et al., arXiv:1205.3005)."}, "notes": ["The bands, and so the gap, were made self-consistent with spin–orbit coupling, with no atom moved.", "The remaining notes are on the crystal's structure and ground state.", "The gap in r²SCAN+rVV10 is typically 20 to 30% too narrow, by our tests."], "caution": "The crystal's structure or ground state is in some doubt; see the notes after the results.", "values": {"r²SCAN_gap_without_the_coupling_eV": 6.39, "r²SCAN_gap_with_the_coupling_eV": 6.39, "valence_top_at": "Γ", "conduction_bottom_at": "Γ", "valence_spin_splitting_meV": 0, "valence_spin_splitting_coefficient_α_eV_Å": "under 0.05", "conduction_spin_splitting_meV": 0, "conduction_spin_splitting_coefficient_α_eV_Å": "under 0.05"}, "structure": {"cell": {"a": 10.951, "b": 11.071, "c": 8.826}, "sites": [["K", "4a", 0, 0, -0.0017], ["H", "8b", 0.0119, 0.2427, 0.2699], ["H", "8b", 0.0237, 0.3566, 0.1639], ["H", "8b", 0.1609, 0.1721, 0.7295], ["H", "8b", 0.251, 0.3147, 0.1442], ["B", "4a", 0, 0, 0.4025], ["B", "8b", 0.1909, 0.0949, 0.3071], ["B", "8b", 0.2067, 0.4454, 0.9996], ["O", "8b", 0.0145, 0.1736, 0.7571], ["O", "8b", 0.0672, 0.0855, 0.3051], ["O", "8b", 0.0836, 0.4305, 1.0003], ["O", "8b", 0.215, 0.3851, 0.5917], ["O", "8b", 0.2379, 0.0268, 0.9031], ["O", "8b", 0.2486, 0.1742, 0.2135]], "relaxed_in": "r²SCAN+rVV10", "starting_structure": "a calculated one from the Materials Project"}, "ground_state": {"method": "r²SCAN+rVV10", "program": "dft", "energy_above_hull_meV_per_atom": 6, "magnetic_order": "none"}, "notes_on_the_results": {"notes": ["Without the coupling, neither edge is a threefold level that lies clear of the other bands, so no split-off energy is given.", "Spins at the valence edge: the band's two branches lie within 1 meV of each other. Near Γ they have no splitting that is linear in k, or one with a coefficient under 0.05 eV Å.", "Spins at the conduction edge: the band's two branches lie within 1 meV of each other. Near Γ they have no splitting that is linear in k, or one with a coefficient under 0.05 eV Å.", "The remaining notes are on the crystal's structure and ground state.", "Learned potentials relaxed some other structures of this formula and put them higher, and DFT didn't calculate them, so one may still be lower."]}, "run_times": {"this_property": ["r²SCAN single point (52 atoms, 24 k-points): 31 s on 4 vCPUs (AMD EPYC).", "r²SCAN single point (52 atoms, 96 k-points): 21 s on 16 vCPUs (AMD EPYC).", "r²SCAN single point with band energies, 2 runs (52 atoms, 24 k-points): 9 s (bands at 4 k-points) and 28 s (bands at 42 k-points) on 16 vCPUs (AMD EPYC).", "r²SCAN+SOC single point with band energies (52 atoms, 24 k-points, with a search for the band edges over many further k-points): 2.9 min on 16 vCPUs (AMD EPYC).", "Together these used 63 vCPU-minutes."]}}